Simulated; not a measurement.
{"formula": "SrLa2SnC", "space_group": "P4/mmm", "property": "orbital make-up of the electronic states", "method": {"name": "r²SCAN, with Löwdin's projections of the states", "program": "our DFT code", "known_error": "In our tests on 61 crystals, our DFT code and VASP agreed within 0.05 eV on a centre and 1 point on a share nine times in ten, but another choice of orbitals often changes a share by 10 to 60% of itself, and typically moves a centre by 0.1 eV, or by 0.3 for an early metal's d and 0.7 for a metal's p."}, "notes": ["Our DFT code projects the states on free atoms' orbitals, made orthogonal by Löwdin's method, and our own script averages over energy, so counts and shares are approximate.", "A shell's centre is the mean energy of the middle 80% of its filled states, over all its element's atoms, and its marks are the means around their 10% and 90% points. Its count includes its share of the bonds, so a formally empty shell has one too.", "Energies are from the Fermi level, and states are counted down to −12 eV, or −17 for La 5d, Sn 5s, Sn 5p and C 2p. A shell may have gaps between its marks, so its centre is a mean and needn't be a level. Weight in a distant band can pull a mark far out, and the centre too.", "Densities of states are of both spins, and are converged to about 5%, except beside narrow peaks and in dips. Those at the Fermi level are averaged over about 0.1 eV, so beside a steep edge they take in its tail.", "The rest of the states lies in shells that aren't named, such as most elements' outer s, or in no orbital, as between the atoms. Most metals' empty p shells aren't projected on, so their neighbours' counts and shares take in part of that weight.", "The empty d shell of Sr is projected on for the shares, and not for the counts.", "The d shells of Sr and La are wide enough to take in part of the neighbours' states, so their weight in the filled states and at the Fermi level can be too high.", "The f shell of La is empty in the free atom, so its count is mixed in from other states, and its weight in the filled states and at the Fermi level depends much on the projection.", "These states are calculated without spin–orbit coupling, which would split Sn 5p."], "structure": {"cell": {"a": 5.209, "c": 5.345}, "sites": [["Sr", "1a", 0, 0, 0], ["La", "2e", 0, 0.5, 0.5], ["Sn", "1c", 0.5, 0.5, 0], ["C", "1b", 0, 0, 0.5]], "relaxed_in": "r²SCAN", "starting_structure": "a calculated one from the Alexandria database"}, "values": {"filled_shells": {"La 5d": {"electrons_per_atom": 2.0, "centre_eV": null, "lower_mark_eV": null, "upper_mark_eV": -0.6}, "La 4f": {"electrons_per_atom": 0.2, "centre_eV": -1.1, "lower_mark_eV": -4.1, "upper_mark_eV": -0.3}, "Sn 5s": {"electrons_per_atom": 1.5, "centre_eV": -6.68, "lower_mark_eV": -6.9, "upper_mark_eV": -6.5}, "Sn 5p": {"electrons_per_atom": 3.5, "centre_eV": -1.31, "lower_mark_eV": -2.2, "upper_mark_eV": -0.8}, "C 2p": {"electrons_per_atom": 3.4, "centre_eV": -1.43, "lower_mark_eV": -2.5, "upper_mark_eV": -0.4}}, "states_at_the_fermi_level_per_eV_per_atom": 0.18, "mean_states_per_eV_per_atom_in_ranges_from_the_fermi_level": {"−1.5 to 0 eV": 0.95, "−0.3 to 0 eV": 0.28, "0 to 0.3 eV": 0.2, "0 to 1.5 eV": 0.54}, "shares_at_the_fermi_level_percent": {"C 2p": 34, "La 5d": 32, "Sn 5p": 10, "La 4f": 10, "Sr 4d": 7, "the rest": 7}, "states_at_the_fermi_level_per_eV_per_atom_of_its_element": {"Sr 4d": 0.064, "La 5d": 0.14, "La 4f": 0.045, "Sn 5s": 0.003, "Sn 5p": 0.091, "C 2p": 0.3}}, "ground_state": {"method": "r²SCAN", "program": "our DFT code", "energy_above_hull_meV_per_atom": 80, "magnetic_order": "none"}, "notes_on_the_results": {"notes": ["Part of La 5d lies far down, among the s bands, which pull its lower mark down to −6.8 eV, and can pull its centre too, which comes out at −1.84 eV, so neither is given as a value.", "Within 1.5 eV of the Fermi level the density of states, per eV and atom and averaged over about 0.1 eV, is highest (1.82) at −1.05 eV. It stays above half of that from −1.68 to −0.73 eV, which reaches beyond those 1.5 eV. Within 1.5 eV of the Fermi level it is lowest (0.17) at +0.05 eV."]}, "run_times": {"this_property": ["Our DFT code, r²SCAN single point with density of states, 2 runs (5 atoms, 7×7×7 k-mesh, 2,028-point k-mesh for the density of states): 48 s each on 4 vCPUs (Intel Xeon).", "Of these, the runs added for the analysis of the shells (methods run: r²SCAN) used 3.2 vCPU-minutes.", "Of these, the runs added for the analysis of the Fermi level (methods run: r²SCAN) used 3.2 vCPU-minutes.", "A calculation may also rest on runs that weren't added for it."]}}